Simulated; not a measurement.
{"formula": "Ti2MnIn", "space_group": "P4/mmm", "property": "relaxed structure and formation energy", "method": {"name": "r²SCAN", "program": "dft", "known_error": "On magnetic metals in our tests, it missed measured formation enthalpies by 0.08 eV per atom and volumes by 2% on average. Its competing phases and elements may have used any of our builds. Put on one zero, their energies agreed within 0.13 meV per atom in nine of ten, but about one magnetic run in fifty ended in another state."}, "notes": ["A learned potential took the relaxation's first steps, and DFT finished it. No distortion of lower symmetry was looked for, except any that an order of spins or orbitals brings, so the crystal may be unstable against one.", "In our tests the cohesive energies of 22 transition metals missed by 0.4 eV per atom on average, and a compound carries its elements' errors in proportion.", "The states at the Fermi level are averaged over about 0.1 eV.", "r²SCAN can give a metal moments that are too large, or that the real one lacks, and can choose the wrong order."], "values": {"formation_energy_eV_per_atom": -0.201, "energy_above_hull_meV_per_atom": 62, "cohesive_energy_eV_per_atom": 3.95, "band_gap_eV": 0.0, "states_at_fermi_level_per_eV_per_atom": 0.52, "unenhanced_sommerfeld_coefficient_mJ_per_K2_per_mol_of_atoms": 1.23, "density_g_per_cm3": 6.56, "volume_Å3_per_atom": 16.81, "magnetic_order": "antiferromagnetic", "kind_of_order_is_decided_in_this_method": true, "net_moment_μB_per_formula_unit": 0.0, "dimensions_of_bonding": 3, "is_polar": false, "nearest_neighbours_Å": {"Ti–Mn": 2.64, "Ti–In": 2.96}, "neighbours": {"Ti": "4 Mn at 2.64 Å, 5 Ti (1 at 2.77 and 4 at 3.18 Å) and 4 In at 2.96 Å", "Mn": "8 Ti at 2.64 Å, 4 Mn at 3.18 Å and 2 In at 3.31 Å", "In": "8 Ti at 2.96 Å, 4 In at 3.18 Å and 2 Mn at 3.31 Å"}, "lowest_mixture_of_other_formulas": [{"formula": "Ti2In", "space_group": "I4/mmm", "share_of_atoms": 0.375, "formation_energy_eV_per_atom": -0.227, "structure_is_from": "OQMD"}, {"formula": "TiMn2", "space_group": "P6_3/mmc", "share_of_atoms": 0.375, "formation_energy_eV_per_atom": -0.134, "structure_is_from": "the Materials Project"}, {"formula": "TiIn", "space_group": "P4/mmm", "share_of_atoms": 0.25, "formation_energy_eV_per_atom": -0.263, "structure_is_from": "the Materials Project"}], "energy_above_that_mixture_meV_per_atom": 0}, "structure": {"cell": {"a": 3.185, "c": 6.628}, "sites": [["Ti", "2g", 0, 0, 0.2093], ["Mn", "1c", 0.5, 0.5, 0], ["In", "1d", 0.5, 0.5, 0.5]], "relaxed_in": "r²SCAN", "before_relaxation": {"source": "a calculated one from the Open Quantum Materials Database", "space_group": "P4/mmm", "cell": {"a": 3.049, "c": 6.904}, "sites": [["Ti", "2g", 0, 0, 0.201], ["Mn", "1c", 0.5, 0.5, 0], ["In", "1d", 0.5, 0.5, 0.5]]}}, "notes_on_the_results": {"notes": ["The hull is built from a list of measured and predicted phases of these elements, in the same method. Most of those were relaxed by a learned potential and then loosely by DFT, which in a few left the potential's cell as it was. Where a further search of such a phase's structure and magnetic order ended lower and lowers the hull, that result counts.", "The formation energy is relative to ω-Ti (lower in r²SCAN than its usual form), antiferromagnetic δ-Mn (lower in r²SCAN than its usual form) and tetragonal In.", "The crystal lies 62 meV per atom above another structure of this formula, one from the Materials Project in space group F-43m. That structure has a formation energy of −0.263 eV per atom and 17.4 Å³ per atom, and is listed with 4 atoms in its primitive cell. On its own mesh of k-points, that structure's gap is 0.1 eV in r²SCAN (a full calculation may find another magnetic order, and a gap that differs by about 1 eV).", "The relaxed crystal is itself among the listed phases, one from OQMD."]}, "run_times": {"relaxation_and_ground_state": ["The learned potential PET-OMat, first guess at the structure, which DFT may not use (4 atoms): 11 s on 4 vCPUs (AMD EPYC).", "r²SCAN single point, 27 runs: from 6 s (4 atoms, 486 k-points, light settings) to 25 s (8 atoms, 256 k-points, spin-polarised, light settings) on 4 vCPUs (AMD EPYC), summing to 6.3 min.", "r²SCAN single point (8 atoms, 1,734 k-points, spin-polarised): 14 s on 16 vCPUs (AMD EPYC).", "r²SCAN relaxation, 3 runs (4 atoms, spin-polarised): from 9 s (512 k-points, 2 steps) to 20 s (576 k-points, 7 steps) on 4 vCPUs (AMD EPYC), summing to 42 s.", "r²SCAN relaxation, 6 runs (spin-polarised): from 8 s (8 atoms, 256 k-points, 2 steps) to 27 s (8 atoms, 1,734 k-points, 5 steps) on 16 vCPUs (AMD EPYC), summing to 1.8 min.", "r²SCAN single point, 5 runs (4 atoms, spin-polarised, light settings): from 12 s (486 k-points) to 18 s (512 k-points) on 4 vCPUs (AMD EPYC), summing to 75 s.", "r²SCAN single point with band energies (8 atoms, 676 k-points, bands at 175 k-points, spin-polarised): 12 s on 16 vCPUs (AMD EPYC).", "Together these used 69 vCPU-minutes."]}}